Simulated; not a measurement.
{"formula": "Ba2V2O7", "space_group": "C2/m", "property": "surface energy and band edges", "of": {"face": "(0 1 0)", "termination": "Ba, with 2 O at 0.69 Å beneath it as cut"}, "method": {"name": "r²SCAN on a slab, with HSE06 for the band edges that are marked so", "program": "dft", "known_error": "In our tests on ten faces, ionisation energies were on average 0.4 eV off in HSE06 and 0.8 in r²SCAN, and up to 1.1 and 1.7 too low (MgO), and seven faces' affinities 0.3 and 0.4 eV off on average, and up to 0.9 and 1.2; the surface energy is untested."}, "notes": ["The cut breaks 10.0 Ba–O (2.67 Å) bonds per nm², for the two new faces together.", "The slab is bare and stoichiometric. A learned potential (PET-OMat) chose its cut and starting positions, from which r²SCAN relaxed it, with its middle held. A reconstruction may have been missed.", "The remaining notes are on the crystal's structure and ground state.", "In our tests on thirteen oxides of pentavalent V, the gap in r²SCAN was from 13% narrower than the measured one to 30% wider, and more often wider."], "caution": "The crystal's structure or ground state is in some doubt; see the notes after the results.", "values": {"surface_energy_J_per_m2": 0.49, "ionisation_energy_eV": 5.14, "electron_affinity_eV": 1.44, "ionisation_energy_hse06_eV": 5.87, "electron_affinity_hse06_eV": 0.98, "gap_at_face_eV": 3.71, "tensile_surface_stress_averaged_over_directions_N_per_m": 0.3, "outer_atoms_move_out_from_slab_middle_A": {"Ba": -0.34}}, "structure": {"cell": {"a": 8.005, "b": 10.128, "c": 5.053, "beta": 99.84}, "sites": [["Ba", "4g", 0, 0.2951, 0], ["V", "4i", 0.2138, 0, 0.43], ["O", "2c", 0, 0, 0.5], ["O", "4i", 0.3537, 0, 0.7186], ["O", "8j", 0.2426, 0.1368, 0.2519]], "relaxed_in": "r²SCAN", "starting_structure": "a calculated one from the Alexandria database", "slab": {"atoms": 44, "thickness_A": 20.3, "surface_cell": {"a": 5.05, "b": 8.0, "gamma": 80.2}}}, "ground_state": {"method": "r²SCAN", "program": "dft", "energy_above_hull_meV_per_atom": 64, "magnetic_order": "none"}, "notes_on_the_results": {"notes": ["The remaining notes are on the crystal's structure and ground state.", "The crystal lies 64 meV per atom above another structure of this formula, one from the Materials Project in space group P-1."]}, "run_times": {"this_property": ["The learned potential PET-OMat, first guess at the structure, which DFT may not use (11 atoms): 13 s on 4 vCPUs (AMD EPYC).", "The learned potential PET-OMat, screening and relaxations of candidate slabs, 3 runs (at most 128 atoms): from 50 s (1 face) to 12 min (12 faces) on 16 vCPUs, summing to 14 min.", "r²SCAN relaxation in a fixed cell, 7 runs (cell with vacuum): from 15 s (33 atoms, 8 k-points, 7 steps) to 74 s (55 atoms, 9 k-points, 9 steps) on 16 vCPUs, summing to 4.2 min.", "r²SCAN single point, 7 runs (cell with vacuum): from 8 s (22 atoms, 16 k-points) to 43 s (33 atoms, 12 k-points) on 16 vCPUs, summing to 2.9 min.", "r²SCAN single point, 6 runs: from 8 s (11 atoms, 60 k-points) to 32 s (33 atoms, 6 k-points, cell with vacuum) on 4 vCPUs (Intel Xeon), summing to 1.9 min.", "r²SCAN single point with band energies, 3 runs (cell with vacuum): from 27 s (33 atoms, 16 k-points, bands at 29 k-points) to 52 s (55 atoms, 12 k-points, bands at 20 k-points) on 16 vCPUs, summing to 2.0 min.", "r²SCAN single point with band energies, 2 runs (11 atoms, bands at 1 k-point): 6 s (24 k-points) and 12 s (36 k-points) on 4 vCPUs (Intel Xeon).", "HSE06 single point with band energies (11 atoms, 24 k-points, bands at 5 k-points): 20 s on 16 vCPUs (AMD EPYC).", "HSE06 single point, 3 runs (cell with vacuum): from 21 s (22 atoms, 6 k-points) to 46 s (33 atoms, 4 k-points) on 16 vCPUs, summing to 90 s.", "Together these used 6.9 vCPU-hours.", "These runs were for 4 cuts of its faces together."]}}